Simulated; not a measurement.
{"formula": "LiMg4Os2H13", "space_group": "P6_3/mmc", "property": "point defect", "of": {"defect": "interstitial Mg"}, "method": {"name": "r²SCAN supercell at one k-point, searched from several starting structures in PBEsol, corrected for its size, and set against HSE06's band edges", "program": "VASP 6.6.1, with our DFT code for the band edges and the permittivity, and pydefect 0.10.1 for the correction"}, "notes": ["Charges from +2 to −2 were calculated, in a supercell of 160 atoms whose images lie 9.4 Å apart. There, at one mean-value k-point, away from Γ, VASP relaxed eleven defect structures with PBEsol, and then, with r²SCAN, the best at each charge that the defect held. A relaxation stops, often at its first step in the second functional, once it is predicted to gain under 4 meV more in the first or 8 meV in the second, and that gain is counted. One that runs out of steps may have up to 50 meV left. The size correction (after Kumagai and Oba) uses a static permittivity of 8.5 to 18.9 by axis.", "The remaining notes are on the crystal's structure and ground state.", "The gap in r²SCAN is typically 20 to 30% too narrow, by our tests.", "With spin–orbit coupling a gap in r²SCAN is usually too narrow, so it needn't be nearer the real one than the gap without."], "caution": "Some of these results are doubtful; see the notes after them.", "values": {"host_band_gap_eV": 4.59, "stable_charges": [2, 0], "further_charges_may_be_stable": true, "transition_levels": [{"charges": "+2/0", "above_valence_band_eV": 3.78, "below_conduction_band_eV": 0.81}], "formation_energy_with_fermi_level_at_valence_band_top_eV": {"+2": -5.38, "0": 2.19}, "formation_energy_with_fermi_level_in_mid_gap_eV": -0.79, "growth_for_these_energies": {"chemical_potentials_from_elements_at_0_K_eV": {"Mg": 0.0}, "in_equilibrium_with": ["elemental Mg", "solid Li₄OsH₆ from the Materials Project", "solid Mg₂OsH₄ (structure by analogy)"]}}, "structure": {"cell": {"a": 4.696, "c": 18.359}, "sites": [["Li", "2c", "1/3", "2/3", 0.25], ["Mg", "4e", 0, 0, 0.1493], ["Mg", "4f", "1/3", "2/3", 0.5525], ["Os", "4f", "1/3", "2/3", 0.1046], ["H", "2b", 0, 0, 0.25], ["H", "12k", 0.1648, 0.3296, 0.0514], ["H", "12k", 0.4992, 0.9984, 0.1604]], "relaxed_in": "r²SCAN", "starting_structure": "a calculated one from the Materials Project"}, "ground_state": {"method": "r²SCAN", "program": "our DFT code", "energy_above_hull_meV_per_atom": 0, "magnetic_order": "none"}, "notes_on_the_results": {"notes": ["Aligned by the mean electrostatic potential, HSE06's valence-band top lies 0.60 eV below r²SCAN's, and its conduction-band bottom 0.28 eV above r²SCAN's, whose gap is 3.71 eV with the supercell's settings. These values leave out spin–orbit coupling, which narrows the ground state's gap by 0.13 eV. Unless it is said below, a deep level stays put while those edges move, so its depth changes by that edge's shift.", "The level (+2/0) is where those two charges cross, but the charge +1 may be stable between them, since the search for a trapped electron found only one that has at most a quarter of its orbital on any one atom, and whose depth this method can't give. The charge of 0 may not be stable at all, since the state at a charge of +1 may lie lower.", "At a charge of +2, it has 8 H at 2.08 to 2.37 Å, and one Li atom has moved 2.7 Å away from it. At a charge of 0, it has 7 H at 2.02 to 2.25 Å.", "By these energies the crystal can't form from H₂ at 1000 K and 1 bar (−0.71 eV for H), so the growth that needs the least of that gas is taken, whether or not it is the best.", "These further numbers aren't settled. A state at a charge of +1 isn't counted, since a carrier might trap itself more deeply. States at a charge of −1 and −2 aren't counted, since a carrier is too loosely held for this method to be trusted on its energy. If they are counted, then by r²SCAN's own states, at +2, +1, 0, −1 and −2, the metastable (+2/+1) lies 0.70 eV below the conduction-band bottom, (0/−1) lies 0.12 eV below the conduction-band bottom and (−1/−2) lies 0.01 eV below the conduction-band bottom. A carrier in a wide orbital is counted from its band edge there, and moves with it from r²SCAN to HSE06. The energy of an electron in a wide orbital depends on the cell. At its one k-point, the perfect crystal's lowest empty level lies 0.26 eV above the conduction-band bottom. At a charge of +1 the search for a trapped electron found one that is bound by 0.63 eV, but only 11% of it lies on its leading atom. The distortion that traps the electron costs 0.94 eV, so that its light would peak at 3.02 eV.", "With the Fermi level less than 2.69 eV above the valence-band top its energy is below zero, so it would form until it had pushed the Fermi level back.", "Only its likeliest places were calculated, so a lower one may have been missed. At a charge of +2 it has pushed one Li so far that it may have taken that atom's site, and left that atom as the interstitial. The two may then cost less apart. Only the nearest neighbours are listed, so longer bonds may be left out. In such a compound of Os, HSE06's gap may be too wide as well as too narrow, and the levels' depths err with it. The edges' error also passes into the formation energies of charged states, and of those with a shallow or localised carrier."], "on_the_method": {"known_error": "This sort of defect wasn't checked systematically, but donors' levels deeper than 0.1 eV were 0.4 eV from measured ones on average, and anion vacancies' 0.6 eV; formation energies were 0.5 eV off for Schottky and Frenkel pairs, nearly all in halides, and a like calculation of neutral oxygen vacancies was 0.8 eV off."}}, "run_times": {"this_property": ["Our DFT code, HSE06 single point with band energies (40 atoms, 16 k-points, bands at 1 k-point): 35 s on 16 vCPUs (AMD EPYC).", "Our DFT code, r²SCAN single point with band energies (40 atoms, 72 k-points, bands at 4 k-points): 14 s on 4 vCPUs (AMD EPYC).", "Our DFT code, r²SCAN DFPT Γ-point phonons, permittivity and Born charges with their ground state (40 atoms, 50 k-points, further k-points of its own for the field's response): 68 s on 16 vCPUs (AMD EPYC).", "pydefect, finite-size charge corrections, 18 runs: 2 to 6 s each on 4 vCPUs (AMD EPYC), summing to 62 s.", "Its runs, timed or not, include those on the perfect crystal, and any on an element, but not those behind its hull of competing phases."]}}